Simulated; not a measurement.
{"formula": "TiW(PO4)3", "space_group": "R3c", "property": "magnetic ground state among collinear orders", "method": {"name": "r²SCAN+U (U = 1.4 eV on Ti and 3 eV on W)", "program": "dft", "known_error": "On oxides and halides with a U in our tests, it told rightly whether a magnet has a net moment or is an antiferromagnet in 158 of 184, missed measured ordered moments by 0.3 μB on average, and gave an order to 10 of 11 that really have none. Its competing phases and elements may have used one too. Put on one zero, their energies agreed within 0.13 meV per atom in nine of ten, but about one magnetic run in fifty ended in another state."}, "notes": ["The moments are spins alone, and a site's is that within a sphere whose radius is about 0.4 of its atom's shortest bond. That holds only a third to three quarters of a 4d or 5d ion's spin.", "The values with spin–orbit coupling rest on a further run, with no atom moved and the spins started along c. All the others leave it out.", "The gap in r²SCAN+U may be too narrow, but a U on Mo or W can also open a gap in a crystal that is really a metal.", "The magnetic orders were compared without spin–orbit coupling, which is strong on W, and can change which is lowest.", "A U can give moments to a compound with one d electron that really has none, as it does the metal SrVO₃, and VO₂, whose ions really pair."], "caution": "Some of these results are doubtful; see the notes after them.", "values": {"magnetic_order": "antiferromagnetic", "kind_of_order_is_decided_in_this_method": true, "net_moment_μB_per_formula_unit": 0.0, "site_moments_μB": {"W": [0.46, -0.46]}, "with_spin_orbit": {"sizes_of_spin_moments_μB": {"W": 0.42}}, "without_it_on_the_same_k_points": {"sizes_of_spin_moments_μB": {"W": 0.46}}, "list_of_orders": [{"order": "the ground state's order (spins opposed in all of the W–W pairs at 6.14 Å)", "energy_meV_per_magnetic_atom": -0.6}, {"order": "spins opposed in 2/3 of the W–W pairs at 6.14 Å", "energy_meV_per_magnetic_atom": -0.4}, {"order": "spins opposed in half of the W–W pairs at 6.14 Å", "energy_meV_per_magnetic_atom": -0.3}, {"order": "spins opposed in 1/3 of the W–W pairs at 6.14 Å", "energy_meV_per_magnetic_atom": -0.2}, {"order": "parallel spins", "energy_meV_per_magnetic_atom": 0}]}, "structure": {"cell": {"a": 8.646, "c": 21.452}, "sites": [["Ti", "6a", 0, 0, 0.0001], ["W", "6a", 0, 0, 0.2197], ["P", "18b", 0.0035, 0.2866, 0.1098], ["O", "18b", 0.0223, 0.1931, 0.0533], ["O", "18b", 0.0278, 0.1967, 0.7716], ["O", "18b", 0.1568, 0.4665, 0.8363], ["O", "18b", 0.1662, 0.4708, 0.1163]], "relaxed_in": "r²SCAN+U (U = 1.4 eV on Ti and 3 eV on W)", "starting_structure": "a calculated one from the Materials Project"}, "ground_state": {"method": "r²SCAN+U", "program": "dft", "energy_above_hull_meV_per_atom": 7}, "notes_on_the_results": {"notes": ["By their coarse meshes of k-points, the list's energies can be several meV off.", "The lowest orders that were compared lie within 1 meV per magnetic atom of each other, so in this method the crystal would order only below about 10 K, if at all, unless other pairs of spins couple more strongly.", "Spins are opposed in all of the W–W pairs at 6.14 Å and in none at 8.65 Å. The spins form alternating (001) layers, 3.6 Å apart. With its spins parallel, the net moment is 1.00 μB per formula unit, which counts the spin outside the spheres too.", "This is the lowest state found from six collinear starts. The list's distances and energies, per W, are from rougher runs with fewer k-points, on the structure relaxed from parallel spins. With the full k-points, and relaxed only where that promised a gain, this state lies 0.6 meV per W below parallel spins. Relaxing this order promised next to no gain, so its structure is the one to which the parallel start relaxed. The list leaves out the state without moments, which lies at +766.", "The electrons with a U may settle in several states, and this is the lowest that a search found in this cell."]}}